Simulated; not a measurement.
{"formula": "TlLa2InO6", "space_group": "P2_1/c", "property": "orbital make-up of the electronic states", "method": {"name": "r²SCAN, with Löwdin's projections of the states", "program": "our DFT code", "known_error": "In our tests on 61 crystals, our DFT code and VASP agreed within 0.05 eV on a centre and 1 point on a share nine times in ten, but another choice of orbitals often changes a share by 10 to 60% of itself, and typically moves a centre by 0.1 eV, or by 0.3 for an early metal's d and 0.7 for a metal's p."}, "notes": ["Our DFT code projects the states on free atoms' orbitals, made orthogonal by Löwdin's method, and our own script averages over energy, so counts and shares are approximate.", "A shell's centre is the mean energy of the middle 80% of its filled states, over all its element's atoms, and its marks are the means around their 10% and 90% points. Its count includes its share of the bonds, so a formally empty shell has one too.", "What a shell has below the lowest energy that is counted, as in the 2s bands of N, O and F, is left out, so its count can be short.", "Energies are from the valence-band top, and states are counted down to −12 eV, or −17 for Tl 6s and In 5s. A shell may have gaps between its marks, so its centre is a mean and needn't be a level. Weight in a distant band can pull a mark far out, and the centre too.", "The shares of the highest filled and the lowest empty state are means over any states that are degenerate with them. Those within 0.3 eV can differ, since a flatter band nearby can outweigh that state.", "The rest of the states lies in shells that aren't named, such as most elements' outer s, or in no orbital, as between the atoms. Most metals' empty p shells aren't projected on, so their neighbours' counts and shares take in part of that weight.", "The d shell of La is wide enough to take in part of the neighbours' states, so its weight in the filled states can be too high.", "The f shell of La is empty in the free atom, so its count is mixed in from other states, and its weight in the filled states depends much on the projection.", "These states are calculated without spin–orbit coupling, which would split In 5p and Tl 6p.", "The remaining notes are on the crystal's structure and ground state.", "The gap of an oxide of Zn, Cd, In or tetravalent Sn in r²SCAN is often half the real one."], "values": {"filled_shells": {"Tl 6s": {"electrons_per_atom": 0.7, "centre_eV": -5.49, "lower_mark_eV": -6.2, "upper_mark_eV": -3.3}, "Tl 6p": {"electrons_per_atom": 0.7, "centre_eV": -2.69, "lower_mark_eV": -3.9, "upper_mark_eV": -1.5}, "La 5d": {"electrons_per_atom": 1.1, "centre_eV": -2.31, "lower_mark_eV": -4.6, "upper_mark_eV": -1.0}, "La 4f": {"electrons_per_atom": 0.2, "centre_eV": -1.5, "lower_mark_eV": -3.4, "upper_mark_eV": -0.6}, "In 5s": {"electrons_per_atom": 0.5, "centre_eV": -4.73, "lower_mark_eV": -6.7, "upper_mark_eV": -2.8}, "In 5p": {"electrons_per_atom": 0.7, "centre_eV": -2.78, "lower_mark_eV": -4.2, "upper_mark_eV": -1.5}, "O 2p": {"electrons_per_atom": 4.9, "centre_eV": -1.69, "lower_mark_eV": -3.9, "upper_mark_eV": -0.5}}, "shares_within_0.3_eV_of_the_valence_band_top_percent": {"O 2p": 89, "La 5d": 1, "La 4f": 1, "the rest": 8}, "shares_within_0.3_eV_of_the_conduction_band_bottom_percent": {"O 2p": 32, "Tl 6s": 24, "In 5s": 10, "La 5d": 1, "In 5p": 1, "La 4f": 1, "the rest": 31}, "shares_of_the_highest_filled_state_percent": {"O 2p": 90, "La 4f": 1, "the rest": 9}, "shares_of_the_lowest_empty_state_percent": {"O 2p": 32, "Tl 6s": 22, "In 5s": 10, "the rest": 36}}, "structure": {"cell": {"a": 5.774, "b": 6.056, "c": 10.156, "beta": 124.5}, "sites": [["Tl", "2a", 0, 0, 0], ["La", "4e", 0.2312, 0.0586, 0.7489], ["In", "2d", 0.5, 0, 0.5], ["O", "4e", 0.1346, 0.1886, 0.4376], ["O", "4e", 0.2463, 0.7005, 0.4323], ["O", "4e", 0.3811, 0.0549, 0.257]], "relaxed_in": "r²SCAN", "starting_structure": "a calculated one from the Alexandria database"}, "ground_state": {"method": "r²SCAN", "program": "our DFT code", "energy_above_hull_meV_per_atom": 23, "magnetic_order": "none"}, "run_times": {"this_property": ["Our DFT code, r²SCAN single point with density of states (20 atoms, 60 k-points, 630-point k-mesh for the density of states): 86 s on 16 vCPUs (Intel Xeon)."]}}